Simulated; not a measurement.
{"formula": "ZnIn2Te2Se2", "space_group": "C2", "property": "Raman spectrum", "method": {"name": "harmonic modes at Γ, from force constants by displacements in r²SCAN+rVV10, and Born charges and Raman tensors by perturbation theory in r²SCAN, with Placzek's formula for a powder's areas at 532 nm and 300 K, off resonance", "program": "The DFT code, with our own scripts for the modes, their symmetries and their areas", "known_error": "In our tests on 40 insulators, half of 110 measured Raman lines were met within 1.4%, and nine in ten within 7%; the line of largest area was the one that is measured strongest in 8 of 10 crystals (whose spectra we took from memory), and no efficiency was set against a measured one."}, "notes": ["Strongest means of largest area. Widths aren't calculated, and a narrow line may stand taller.", "Only a few kinds of bond are examined in naming a mode's motion, so it may also stretch others.", "Stability away from Γ wasn't calculated.", "The values leave out spin–orbit coupling.", "The remaining notes are on the crystal's structure and ground state.", "Without spin–orbit coupling, a narrow gap in r²SCAN+rVV10 of a compound of Sb, Te, Hg or Tl can be too wide as well as too narrow.", "With spin–orbit coupling a gap in r²SCAN+rVV10 is usually too narrow, so it needn't be nearer the real one than the gap without."], "caution": "Some of these results are doubtful; see the notes after them.", "structure": {"cell": {"a": 8.342, "b": 11.852, "c": 5.961, "beta": 134.11}, "sites": [["Zn", "2a", 0, 0, 0], ["In", "2a", 0, 0.4974, 0], ["In", "2b", 0, 0.235, 0.5], ["Te", "4c", 0.2069, 0.8595, 0.4769], ["Se", "4c", 0.2457, 0.623, 0.9719]], "relaxed_in": "r²SCAN+rVV10", "starting_structure": "a calculated one from the Open Quantum Materials Database"}, "values": {"lines_allowed_by_symmetry": 18, "strongest_line_cm-1": 118, "strongest_line_percent_of_area": 40, "strongest_line_efficiency_1e-9_per_cm_per_sr": 9200, "total_efficiency_1e-9_per_cm_per_sr": 23000, "lines": [{"frequency_cm-1": 55, "symmetry": "B", "area_percent_of_strongest": 3, "kinetic_energy_and_motion": "In 36%, Te 35%, Se 18%"}, {"frequency_cm-1": 61, "symmetry": "B", "area_percent_of_strongest": 4, "kinetic_energy_and_motion": "In 46%, Se 29%, Te 19%"}, {"frequency_cm-1": 67, "symmetry": "A", "area_percent_of_strongest": 8, "kinetic_energy_and_motion": "In 32%, Te 32%, Zn 25%"}, {"frequency_cm-1": 68, "symmetry": "B", "area_percent_of_strongest": 4, "kinetic_energy_and_motion": "Te 60%, In 25%"}, {"frequency_cm-1": 81, "symmetry": "B", "area_percent_of_strongest": 10, "kinetic_energy_and_motion": "Se 51%, Zn 25%, In 24%"}, {"frequency_cm-1": 88, "symmetry": "A", "area_percent_of_strongest": 48, "kinetic_energy_and_motion": "Te 46%, In 44%"}, {"frequency_cm-1": 118, "symmetry": "A", "area_percent_of_strongest": 100, "kinetic_energy_and_motion": "Se 62%, Te 32%"}, {"frequency_cm-1": 148, "symmetry": "A", "area_percent_of_strongest": 29, "kinetic_energy_and_motion": "Te 60%, Se 30%"}, {"frequency_cm-1": 156, "symmetry": "A", "area_percent_of_strongest": 29, "kinetic_energy_and_motion": "Te 72%, Se 17%"}, {"frequency_cm-1": 161, "symmetry": "B", "area_percent_of_strongest": 2, "kinetic_energy_and_motion": "Zn 67%, Te 28%"}, {"frequency_cm-1": 169, "symmetry": "B", "area_percent_of_strongest": "<1", "kinetic_energy_and_motion": "In 55%, Te 39%"}, {"frequency_cm-1": 179, "symmetry": "B", "area_percent_of_strongest": 2, "kinetic_energy_and_motion": "Zn 40%, In 24%, Se 24%; stretches Zn–Se"}, {"frequency_cm-1": 182, "symmetry": "B", "area_percent_of_strongest": 3, "kinetic_energy_and_motion": "In 48%, Te 29%"}, {"frequency_cm-1": 182, "symmetry": "A", "area_percent_of_strongest": 4, "kinetic_energy_and_motion": "Se 53%, In 33%; stretches In–Se"}, {"frequency_cm-1": 190, "symmetry": "B", "area_percent_of_strongest": "<1", "kinetic_energy_and_motion": "Se 56%, In 36%; stretches In–Se"}, {"frequency_cm-1": 193, "symmetry": "A", "area_percent_of_strongest": 1, "kinetic_energy_and_motion": "Se 35%, Zn 35%, In 27%"}, {"frequency_cm-1": 198, "symmetry": "A", "area_percent_of_strongest": 3, "kinetic_energy_and_motion": "Se 59%, Zn 19%"}, {"frequency_cm-1": 201, "symmetry": "B", "area_percent_of_strongest": "<1", "kinetic_energy_and_motion": "Se 60%, In 39%; stretches In–Se"}], "optical_modes_by_where_symmetry_allows_them": {"Raman and infrared": "8A + 10B"}, "mean_electronic_permittivity": 7.9}, "ground_state": {"method": "r²SCAN+rVV10", "program": "dft", "energy_above_hull_meV_per_atom": 17, "magnetic_order": "none"}, "notes_on_the_results": {"notes": ["In the vibration at 118 cm⁻¹, with the largest move of an atom taken as 0.1 Å, the first-order changes of length include +0.03 Å for Zn–Se (2.48 Å long), +0.02 to +0.03 Å for In–Se (2.62 to 2.63 Å long), +0.04 Å for Zn–Te (2.65 Å long) and +0.02 to +0.04 Å for In–Te (2.78 to 2.79 Å long).", "For the three strongest lines, the sites with at least 15% of the kinetic energy are: Se (62%) and Te (32%) in the A line at 118 cm⁻¹; Te (46%) and In2 (42%) in the A line at 88 cm⁻¹; Te (72%) and Se (17%) in the A line at 156 cm⁻¹. An element's sites are numbered in the structure's order.", "With a least direct gap of only 1.10 eV in r²SCAN+rVV10, the Raman strengths are rough, and in our test a gap of 1.2 eV gave ZnO the wrong strongest line. They grow fast as a gap narrows, so any error in the gap shows in them, and a laser of 2.33 eV that is near the real gap, or above it, gives other strengths, by resonance.", "Polar modes are given at their transverse frequencies, with only the Raman area that is scattered within about 15 cm⁻¹ of those. Their longitudinal and oblique waves scatter at other frequencies, up to 217 cm⁻¹, and are left out of the lines, the total and the shares."]}, "run_times": {"this_property": ["r²SCAN+rVV10 finite-difference Γ-point phonons with their ground state (7 atoms, 128 k-points): 63 s on 16 vCPUs (AMD EPYC).", "r²SCAN DFPT permittivity and Born charges with their ground state (7 atoms, 128 k-points, further k-points of its own for the field's response): 60 s on 16 vCPUs (AMD EPYC).", "r²SCAN DFPT Raman tensors and χ⁽²⁾ with their ground state (7 atoms, 4×4×4 k-mesh, 539-point k-mesh for the density and further k-points of its own for the field's response): 24 min on 16 vCPUs (Intel Xeon).", "Together these used 7.0 vCPU-hours."]}}